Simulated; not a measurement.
{"material": "amorphous Pr₀.₉Sc₀.₁O₁.₅ on monolayer MoS₂", "family": "amorphous insulators on monolayer channels", "design": {"channel": "MoS2", "host": "Pr", "guest": "Sc", "share": 0.1, "nitrogen": 0}, "what": "one periodic stack of amorphous Pr₀.₉Sc₀.₁O₁.₅ and monolayer MoS₂, with two interfaces", "formula": "Mo12Pr36Sc4H8O64S24", "method": "A stack is periodic, with one perfect trigonal prismatic sheet of 12 formula units between the two faces of a film of the insulator. The film was melted and quenched alone by the learned potential PET-MAD, with every mass set to 25 u, and four hydrogens on each face, which extra anions balance (two H₂O in an oxide). Restraints kept it within 21 Å, the anions apart, and each hydrogen on an anion near its face. That potential, with D3's dispersion, laid the sheet on the film and set the stack's height. Then r²SCAN+rVV10 relaxed its atoms for up to about eight steps at Γ, and r²SCAN at one other k-point lined up the sheet and the film's middle by the potentials at their atoms. The insulator's edges are medians over 6 cells of the glass alone, which PET-MAD quenched and r²SCAN relaxed. They are from PBE0 with 1/ε∞ of exact exchange, in one snapshot of PET-MAD's zero-point and 300 K vibrations. The sheet is cut from the 2H crystal, as r²SCAN+rVV10 relaxes that. Its edges are the free sheet's in HSE06, each moved as spin–orbit coupling moves r²SCAN's. The code is our DFT code, but for the crystal, the spin–orbit shifts and the glass's ε∞, which are VASP's.", "check_against_measurements": {"summary": "This method failed its check, against 20 barriers for holes by photoemission on MoS₂ and WS₂ of one or more layers. A change of insulator was 1.31 eV off (root mean square), where 0.5 was allowed and predicting no change gives 1.28. The values were 1.0 eV off, and the worst, one each of TiO₂ and ZnO, 2.5 eV. Three changes of channel on silica were 0.95 eV off, against 0.57. Six conduction edges by internal photoemission were from 0.4 eV too low to 1.4 eV too high. These figures are from before hydrogen was tethered to the anions in the melt. The channel's gap, which the barrier for electrons subtracts, is unchecked, as are the density, the permittivity and the bonds.", "properties": {}}, "known_limit": "Where our DFT code holds a lanthanide's 4f shell in the core, it uses pslibrary's PAW files with an added f projector. That projector was set by agreement with VASP, so a repeat in VASP isn't wholly independent.", "caveats": ["The barriers rest on the dipoles of the film's faces, which the potential and the assumed amount of hydrogen set, and the standard errors leave that out. The potential feels no long-range field, and nothing keeps a film unpolarised. So a stack's barriers are for the film's middle, between faces whose own can differ by 2 eV. An insulator that is grown on a sheet may meet it quite differently, and its screening of the sheet's gap isn't included.", "A stack has a gap if r²SCAN gives it over 0.3 eV at its one k-point. The others are averaged in, and the mean is unsound if they are the majority.", "The learned potential treated Pr as La. DFT has Pr with its 4f shell in the core, so the edges leave out any 4f levels.", "By our own rule, a cell is partly crystallised if its cations' strongest Bragg peak is over half a perfect crystal's. Glassy ones have 0.15 to 0.4 of it, and some lie between.", "The hybrid's gaps of these glasses can miss those of real films by about 2 eV either way. Silica's is 9.9 eV against a measured 8.9 (Afanas'ev and Stesmans, 2000).", "The quick quench leaves defects in some films, such as molecules of water, or silicon with under four anions."], "this_stack": {"electron_barrier_ev": 3.524, "hole_barrier_ev": -0.655, "r2scan_gap_at_one_k_point_ev": 0.655}, "mean_of_all_stacks": {"electron_barrier_ev": 3.476, "hole_barrier_ev": -0.607, "percent_with_a_gap": 75.0}, "partly_crystallised": false, "strongest_bragg_peak_of_the_cations": 0.384, "closest_pair_across_without_hydrogen": {"atoms": "S–O", "angstrom": 2.82}, "hydrogens_on_no_anion": 0, "oxygens_with_two_or_more_hydrogens": 0, "quench_ps": 15.3, "structure_from_learned_potential": {"lattice_angstrom": [[11.0, 0.0, 0.0], [-5.5, 9.526, 0.0], [0.0, 0.0, 24.584]], "sites_fractional": [["Mo", 0.1614, 0.688, 0.0556], ["S", 0.8292, 0.3556, 0.9918], ["S", 0.8294, 0.3537, 0.1184], ["Mo", 0.3304, 0.0213, 0.0557], ["S", 0.9961, 0.6887, 0.9925], ["S", 0.9956, 0.6871, 0.1198], ["Mo", 0.1632, 0.1916, 0.0559], ["S", 0.829, 0.8543, 0.9934], ["S", 0.828, 0.8596, 0.1183], ["Mo", 0.3285, 0.521, 0.055], ["S", 0.9964, 0.1891, 0.9915], ["S", 0.9955, 0.1898, 0.1176], ["Mo", 0.4954, 0.8552, 0.0546], ["S", 0.1627, 0.5225, 0.9919], ["S", 0.1627, 0.5217, 0.1182], ["Mo", 0.4956, 0.3551, 0.0556], ["S", 0.1594, 0.0213, 0.9958], ["S", 0.1638, 0.0225, 0.1185], ["Mo", 0.662, 0.6881, 0.0559], ["S", 0.3295, 0.3553, 0.9918], ["S", 0.3298, 0.3569, 0.1192], ["Mo", 0.8282, 0.0237, 0.0548], ["S", 0.4959, 0.6873, 0.9916], ["S", 0.494, 0.6873, 0.1177], ["Mo", 0.663, 0.1884, 0.0547], ["S", 0.3271, 0.854, 0.9919], ["S", 0.329, 0.8547, 0.1184], ["Mo", 0.8309, 0.5216, 0.056], ["S", 0.4953, 0.188, 0.992], ["S", 0.4973, 0.1889, 0.1184], ["Mo", 0.9938, 0.8522, 0.0568], ["S", 0.6648, 0.5229, 0.9936], ["S", 0.6623, 0.5212, 0.1191], ["Mo", 0.9955, 0.3557, 0.0546], ["S", 0.6621, 0.0218, 0.9909], ["S", 0.6616, 0.0228, 0.1183], ["O", 0.8212, 0.6755, 0.6872], ["O", 0.1306, 0.1321, 0.2374], ["O", 0.7208, 0.4089, 0.5701], ["O", 0.5143, 0.8327, 0.4614], ["O", 0.5871, 0.8628, 0.7228], ["O", 0.3963, 0.194, 0.5534], ["O", 0.1178, 0.618, 0.6533], ["O", 0.0838, 0.2952, 0.3284], ["O", 0.3254, 0.494, 0.7089], ["Pr", 0.5696, 0.1632, 0.593], ["O", 0.8177, 0.9562, 0.6014], ["Pr", 0.5667, 0.8278, 0.5596], ["Pr", 0.394, 0.4927, 0.8415], ["Pr", 0.2413, 0.0222, 0.3213], ["O", 0.8196, 0.6731, 0.4017], ["Pr", 0.2983, 0.8027, 0.4222], ["O", 0.3728, 0.1197, 0.6594], ["O", 0.6987, 0.6974, 0.5117], ["Pr", 0.3253, 0.4193, 0.3494], ["O", 0.8924, 0.4773, 0.7475], ["Pr", 0.9178, 0.679, 0.3131], ["Pr", 0.8774, 0.457, 0.6495], ["O", 0.8242, 0.7429, 0.2288], ["O", 0.8674, 0.1242, 0.2418], ["O", 0.2346, 0.7683, 0.7547], ["O", 0.7088, 0.2241, 0.6758], ["O", 0.4507, 0.9254, 0.8588], ["Pr", 0.2857, 0.171, 0.4701], ["O", 0.8385, 0.9598, 0.4523], ["Pr", 0.9129, 0.0971, 0.6856], ["O", 0.0031, 0.337, 0.6809], ["O", 0.4847, 0.8322, 0.2326], ["O", 0.3096, 0.0569, 0.7747], ["Pr", 0.5337, 0.4652, 0.5439], ["O", 0.9613, 0.6654, 0.5426], ["O", 0.0951, 0.8891, 0.6266], ["Pr", 0.6462, 0.9265, 0.8145], ["O", 0.3947, 0.2534, 0.3416], ["Sc", 0.9036, 0.4675, 0.5107], ["O", 0.2339, 0.0059, 0.8817], ["Pr", 0.2655, 0.7045, 0.2902], ["O", 0.5693, 0.5778, 0.3335], ["O", 0.0026, 0.3825, 0.5524], ["O", 0.3177, 0.6456, 0.5531], ["O", 0.0906, 0.2581, 0.4461], ["O", 0.0704, 0.5664, 0.457], ["Pr", 0.0569, 0.8171, 0.7205], ["Pr", 0.6387, 0.0941, 0.4432], ["Pr", 0.3183, 0.2451, 0.7244], ["O", 0.5675, 0.6267, 0.6121], ["Pr", 0.2211, 0.7792, 0.8496], ["O", 0.2781, 0.5949, 0.3809], ["Pr", 0.0628, 0.0393, 0.8279], ["Sc", 0.7744, 0.2564, 0.7569], ["O", 0.1527, 0.2055, 0.6441], ["O", 0.1355, 0.0187, 0.406], ["Sc", 0.2156, 0.0944, 0.6016], ["O", 0.7904, 0.4392, 0.3319], ["O", 0.0372, 0.0173, 0.7364], ["O", 0.5852, 0.1027, 0.7763], ["O", 0.0461, 0.5134, 0.2815], ["Pr", 0.9905, 0.8211, 0.4646], ["Pr", 0.6535, 0.0453, 0.2874], ["O", 0.8528, 0.1343, 0.7736], ["O", 0.1285, 0.7674, 0.3561], ["O", 0.4454, 0.9152, 0.6111], ["O", 0.8455, 0.9738, 0.8716], ["O", 0.0823, 0.0316, 0.5313], ["O", 0.7437, 0.3298, 0.8379], ["Pr", 0.6153, 0.3917, 0.3899], ["O", 0.5429, 0.4262, 0.7575], ["O", 0.9888, 0.7727, 0.8128], ["O", 0.551, 0.4103, 0.8743], ["O", 0.789, 0.3516, 0.447], ["Pr", 0.1417, 0.5225, 0.7464], ["Pr", 0.5707, 0.663, 0.2516], ["Sc", 0.9092, 0.9658, 0.2475], ["Pr", 0.4717, 0.1508, 0.8434], ["O", 0.1639, 0.8378, 0.2484], ["O", 0.7829, 0.1499, 0.3659], ["O", 0.3243, 0.5216, 0.2631], ["Pr", 0.4333, 0.9623, 0.71], ["O", 0.2854, 0.3679, 0.5451], ["Pr", 0.6385, 0.7238, 0.4222], ["Pr", 0.8468, 0.7629, 0.5962], ["O", 0.6907, 0.0818, 0.5332], ["O", 0.4589, 0.4655, 0.4459], ["O", 0.4307, 0.9368, 0.3396], ["Pr", 0.2319, 0.487, 0.4794], ["Pr", 0.5728, 0.6457, 0.708], ["Pr", 0.9598, 0.0799, 0.3766], ["Pr", 0.0752, 0.34, 0.2395], ["Pr", 0.2063, 0.4438, 0.6196], ["O", 0.7172, 0.8782, 0.2948], ["Pr", 0.9666, 0.4136, 0.3741], ["Pr", 0.7539, 0.5541, 0.8036], ["O", 0.2374, 0.5766, 0.8349], ["O", 0.9897, 0.9331, 0.3121], ["O", 0.2255, 0.8883, 0.4911], ["Pr", 0.9362, 0.1286, 0.5261], ["Pr", 0.204, 0.7737, 0.5761], ["O", 0.4859, 0.171, 0.4376], ["O", 0.6054, 0.6817, 0.8084], ["O", 0.2377, 0.2751, 0.8124], ["H", 0.161, 0.8517, 0.2099], ["H", 0.461, 0.8363, 0.1951], ["H", 0.1783, 0.1369, 0.2039], ["H", 0.8501, 0.7131, 0.1961], ["H", 0.8226, 0.9182, 0.9043], ["H", 0.584, 0.4233, 0.9113], ["H", 0.2249, 0.0107, 0.9206], ["H", 0.807, 0.3373, 0.8664]]}, "structure_after_r2scan": {"lattice_angstrom": [[11.0, 0.0, 0.0], [-5.5, 9.526, 0.0], [0.0, 0.0, 24.584]], "sites_fractional": [["Mo", 0.154, 0.7051, 0.0556], ["S", 0.8198, 0.3728, 0.9914], ["S", 0.8197, 0.3701, 0.1188], ["Mo", 0.3201, 0.0373, 0.0546], ["S", 0.9865, 0.7051, 0.9923], ["S", 0.9878, 0.7049, 0.1195], ["Mo", 0.1536, 0.2064, 0.0553], ["S", 0.8197, 0.8708, 0.9927], ["S", 0.8207, 0.8761, 0.1192], ["Mo", 0.3203, 0.5379, 0.055], ["S", 0.987, 0.206, 0.9908], ["S", 0.9871, 0.2063, 0.118], ["Mo", 0.4878, 0.8718, 0.0547], ["S", 0.154, 0.5392, 0.9914], ["S", 0.1538, 0.5377, 0.1188], ["Mo", 0.4863, 0.3713, 0.0553], ["S", 0.1496, 0.0385, 0.9931], ["S", 0.1555, 0.039, 0.1184], ["Mo", 0.6538, 0.7054, 0.0562], ["S", 0.3207, 0.3719, 0.9913], ["S", 0.3197, 0.3715, 0.1191], ["Mo", 0.8201, 0.04, 0.0548], ["S", 0.4882, 0.7046, 0.9913], ["S", 0.486, 0.7041, 0.1187], ["Mo", 0.6531, 0.2043, 0.0547], ["S", 0.3205, 0.8697, 0.9913], ["S", 0.3216, 0.8723, 0.1186], ["Mo", 0.8201, 0.5383, 0.0561], ["S", 0.4862, 0.2046, 0.9912], ["S", 0.4862, 0.2036, 0.1185], ["Mo", 0.9863, 0.8715, 0.0562], ["S", 0.6545, 0.5397, 0.9928], ["S", 0.6521, 0.5373, 0.1197], ["Mo", 0.9867, 0.3721, 0.0547], ["S", 0.6536, 0.0382, 0.9905], ["S", 0.6536, 0.0389, 0.1186], ["O", 0.8169, 0.6781, 0.6961], ["O", 0.112, 0.1477, 0.2157], ["O", 0.7156, 0.3985, 0.5707], ["O", 0.5168, 0.8286, 0.4629], ["O", 0.6045, 0.8669, 0.721], ["O", 0.3984, 0.1864, 0.5523], ["O", 0.1238, 0.6, 0.6518], ["O", 0.0769, 0.2895, 0.3269], ["O", 0.3198, 0.4753, 0.7102], ["Pr", 0.5671, 0.1522, 0.5917], ["O", 0.8153, 0.9475, 0.6014], ["Pr", 0.567, 0.8232, 0.5587], ["Pr", 0.4071, 0.4805, 0.831], ["Pr", 0.2832, 0.0246, 0.339], ["O", 0.8339, 0.6933, 0.3994], ["Pr", 0.2917, 0.7796, 0.4313], ["O", 0.3669, 0.1043, 0.6596], ["O", 0.7062, 0.6881, 0.5124], ["Pr", 0.3204, 0.4095, 0.3472], ["O", 0.8965, 0.47, 0.741], ["Pr", 0.9338, 0.6927, 0.3181], ["Pr", 0.8857, 0.4356, 0.6426], ["O", 0.828, 0.7468, 0.23], ["O", 0.8604, 0.1258, 0.2376], ["O", 0.2485, 0.7591, 0.7468], ["O", 0.7055, 0.2062, 0.6739], ["O", 0.4689, 0.9333, 0.8611], ["Pr", 0.279, 0.1707, 0.4727], ["O", 0.8353, 0.9513, 0.4526], ["Pr", 0.9095, 0.0833, 0.686], ["O", 0.0026, 0.3213, 0.6791], ["O", 0.4978, 0.8311, 0.2397], ["O", 0.2922, 0.0178, 0.7741], ["Pr", 0.536, 0.4566, 0.5437], ["O", 0.9573, 0.6499, 0.5458], ["O", 0.0907, 0.8769, 0.6256], ["Pr", 0.6567, 0.9288, 0.8129], ["O", 0.409, 0.2631, 0.3276], ["Sc", 0.8961, 0.457, 0.5099], ["O", 0.238, 0.9869, 0.8846], ["Pr", 0.2766, 0.7033, 0.2977], ["O", 0.5684, 0.5793, 0.3394], ["O", 0.992, 0.3689, 0.555], ["O", 0.3173, 0.636, 0.5502], ["O", 0.091, 0.2459, 0.4452], ["O", 0.0635, 0.5476, 0.4571], ["Pr", 0.078, 0.8245, 0.7183], ["Pr", 0.6235, 0.084, 0.4396], ["Pr", 0.3047, 0.2275, 0.7228], ["O", 0.5715, 0.6202, 0.6122], ["Pr", 0.2417, 0.7829, 0.8398], ["O", 0.282, 0.583, 0.3851], ["Pr", 0.0696, 0.0163, 0.8289], ["Sc", 0.7712, 0.2518, 0.7537], ["O", 0.1531, 0.194, 0.6442], ["O", 0.1319, 0.0098, 0.409], ["Sc", 0.2145, 0.0834, 0.6003], ["O", 0.7972, 0.4503, 0.3321], ["O", 0.0473, 0.0174, 0.7369], ["O", 0.5854, 0.1035, 0.7764], ["O", 0.0517, 0.5257, 0.2813], ["Pr", 0.9883, 0.8207, 0.471], ["Pr", 0.6612, 0.0417, 0.293], ["O", 0.8529, 0.1345, 0.7744], ["O", 0.1415, 0.7616, 0.3608], ["O", 0.4445, 0.9048, 0.6114], ["O", 0.848, 0.9503, 0.8716], ["O", 0.0782, 0.0248, 0.5322], ["O", 0.7314, 0.3489, 0.834], ["Pr", 0.6096, 0.3877, 0.3866], ["O", 0.5291, 0.4192, 0.7582], ["O", 0.002, 0.7666, 0.8114], ["O", 0.512, 0.3801, 0.888], ["O", 0.7699, 0.3446, 0.4466], ["Pr", 0.1399, 0.5136, 0.7437], ["Pr", 0.5823, 0.669, 0.2591], ["Sc", 0.9203, 0.9762, 0.2471], ["Pr", 0.4619, 0.1543, 0.8388], ["O", 0.2394, 0.8804, 0.2536], ["O", 0.7881, 0.1508, 0.3691], ["O", 0.3285, 0.5209, 0.2636], ["Pr", 0.4458, 0.9607, 0.7077], ["O", 0.2832, 0.3523, 0.5446], ["Pr", 0.6406, 0.7205, 0.4249], ["Pr", 0.8415, 0.7496, 0.6002], ["O", 0.6838, 0.0747, 0.5308], ["O", 0.4537, 0.4471, 0.4461], ["O", 0.4481, 0.9292, 0.3514], ["Pr", 0.2305, 0.472, 0.4789], ["Pr", 0.5669, 0.6421, 0.7065], ["Pr", 0.9633, 0.0678, 0.3766], ["Pr", 0.0723, 0.3472, 0.2408], ["Pr", 0.2058, 0.4303, 0.6189], ["O", 0.7407, 0.8862, 0.3017], ["Pr", 0.9591, 0.4057, 0.3747], ["Pr", 0.7729, 0.569, 0.7877], ["O", 0.2483, 0.5706, 0.8316], ["O", 0.0315, 0.9611, 0.304], ["O", 0.2223, 0.8783, 0.4957], ["Pr", 0.9268, 0.1175, 0.5257], ["Pr", 0.2032, 0.7601, 0.5781], ["O", 0.4575, 0.1502, 0.4224], ["O", 0.623, 0.6843, 0.8064], ["O", 0.2602, 0.2428, 0.8173], ["H", 0.1936, 0.8925, 0.2224], ["H", 0.4532, 0.8377, 0.2069], ["H", 0.1939, 0.1452, 0.2284], ["H", 0.8533, 0.7115, 0.1987], ["H", 0.807, 0.8559, 0.8855], ["H", 0.6087, 0.4216, 0.8989], ["H", 0.2405, 0.9966, 0.9233], ["H", 0.8023, 0.3531, 0.8585]]}, "definitions": "The barrier for holes is the channel's valence edge less the insulator's, and that for electrons is the insulator's conduction edge less the channel's. By our own rule, the glass's valence edge passes over one filled level for every 20 anions, which in oxides usually puts it 0.2 to 0.7 eV under the highest, and with nitrogen can put it further. Its conduction edge passes over up to as many empty levels that are spread over fewer than ten atoms.", "run_times": ["r²SCAN and HSE06 on the channel in our DFT code, 2 runs (3 to 12 atoms): 8 to 30 s each on 16 vCPUs (AMD EPYC, Intel Xeon).", "melt, quench and vibrations of the glass with PET-MAD, 6 runs (95 atoms): 1,530 to 3,794 s each on 4 vCPUs (AMD EPYC).", "r²SCAN relaxation of the glass in our DFT code, 6 runs (95 atoms): 206 to 412 s each on 16 vCPUs (AMD EPYC).", "levels of the glass in our DFT code, once with HSE06 and twice with dielectric-dependent PBE0, 6 runs (95 atoms): 290 to 715 s each on 16 vCPUs (AMD EPYC, Intel Xeon).", "melt and quench of the film with PET-MAD, 16 runs (112 atoms): 1,298 to 3,862 s each on 4 vCPUs (AMD EPYC, Intel Xeon).", "relaxation of the sheet on the film with PET-MAD and D3, 16 runs (148 atoms): 189 to 588 s each on 4 vCPUs (AMD EPYC, Intel Xeon).", "r²SCAN+rVV10 relaxation of the stack in our DFT code, 16 runs (148 atoms): 79 to 340 s each on 16 vCPUs (AMD EPYC, Intel Xeon)."]}